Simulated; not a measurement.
{"formula": "Ti2Mn", "space_group": "I4/mmm", "property": "magnetic ordering temperature, exchange couplings and magnons", "method": {"name": "r²SCAN linear response, with a classical Monte Carlo", "program": "The DFT code and UppASD 6.0.2"}, "notes": ["The spins are turned slightly, with all the electrons free to relax, and the energy is mapped on E = −Σ J e·e over pairs of unit vectors, so a positive J favours parallel spins.", "The Curie–Weiss temperature is much rougher than an ordering temperature, and can have the wrong sign where couplings compete.", "A coupling's neighbours are the number of such pairs that an atom of its first site has, on average."], "caution": "Some of these results are doubtful; see the notes after them.", "structure": {"cell": {"a": 3.016, "c": 9.712}, "sites": [["Ti", "4e", 0, 0, 0.3549], ["Mn", "2a", 0, 0, 0]], "relaxed_in": "r²SCAN", "starting_structure": "a calculated one, made by putting other elements into a structure from the Materials Project or the Crystallography Open Database and relaxing it with the learned potential PET-OMat"}, "values": {"curie_temperature_K": 246, "mean_field_temperature_K": 288, "curie_weiss_temperature_K": 288, "model_keeps_the_order": true, "magnon_bandwidth_meV": null, "mean_spins_by_hirshfeld_partitioning_μB": {"Mn": 0.52}, "chief_couplings": [{"pair": "Mn–Mn", "distance_Å": 3.02, "neighbours": 4, "J_meV": 8.1}, {"pair": "Mn–Mn", "distance_Å": 4.27, "neighbours": 4, "J_meV": 3.5}, {"pair": "Mn–Mn", "distance_Å": 5.3, "neighbours": 8, "J_meV": 1.3}, {"pair": "Mn–Mn", "distance_Å": 6.03, "neighbours": 4, "J_meV": 0.46}, {"pair": "Mn–Mn", "distance_Å": 6.74, "neighbours": 8, "J_meV": 0.6}, {"pair": "Mn–Mn", "distance_Å": 6.81, "neighbours": 16, "J_meV": 0.18}]}, "ground_state": {"method": "r²SCAN", "program": "dft", "energy_above_hull_meV_per_atom": 25, "magnetic_order": "ferrimagnetic"}, "notes_on_the_results": {"notes": ["In this calculation it is a metal. The moment on Ti (0.83 μB) counts as induced, and not as a spin. Induced moments are by Hirshfeld's partitioning. The spins of Mn are given the atoms' own moments, by Hirshfeld's partitioning, since the DFT code's figure for the moment that turns with each is much smaller, or of the other sign. The magnons depend on that choice, and are rough.", "All of one atom's couplings add up to: Mn +74.5 meV. The model fades them out between 12 and 24 Å, and each sum is of the faded ones, though the chief couplings are given whole.", "In the model this order is stable against every small turn, so no spiral, canting or other order lies lower.", "Moments this small change their size as they turn, which the model leaves out, so the temperatures may be wrong by a factor of two or more.", "Magnons, by UppASD's linear spin-wave theory without anisotropy: the stiffness D of ħω = Dq² is 348 meV Å², the geometric mean of three principal values that run from 56 to 870. That is an exchange stiffness A of 3.6 pJ/m. The stiffness is for the crystal's own net moment, which is 2.20 times the sum of the model's spins. With the two so far apart, neither stiffness is given as a value. Their bandwidth isn't given, since the model's spins hold under half of the crystal's moment. The higher magnons would be broadened by the electrons' spin flips. The model holds these small moments at a fixed size, so its magnons may be far off.", "The response is on a k-mesh of 1,944 points, with a smearing of 0.1 eV.", "A metal's distant couplings converge slowly. In our test on 142 metals of up to 16 atoms, by the force theorem, a k-mesh 1.5 times as fine, with the couplings faded out by 36 Å, changed the mean-field temperature by a median 1%. It changed those stiffnesses and magnon speeds that we would give as values by a median 3%, and one in ten by over 14%, and it reversed the order's stability against small turns in 9 of the metals.", "The remaining notes are on the crystal's structure and ground state.", "Another structure of this formula, one from OQMD in space group Cmcm, lies 5 meV per atom below the crystal.", "DFT often gives a metal weak moments that the real one lacks, so this one's may not be real.", "Against the structure on which the magnetic orders were first compared, the lowest one's relaxation strains the crystal by up to 1.5%."]}, "run_times": {"this_property": ["r²SCAN single point (3 atoms, 400 k-points, spin-polarised, light settings): 6 s on 4 vCPUs (AMD EPYC).", "r²SCAN single point with exchange couplings (3 atoms, 1,944 k-points, spin-polarised): 4.6 min on 4 vCPUs (Intel Xeon).", "UppASD, classical Heisenberg Monte Carlo temperature scan with the model's ground state and spin waves (1 spin and 646 couplings per cell, supercells of some thousands of spins): 4.5 min on 4 vCPUs (AMD EPYC).", "Together these used 37 vCPU-minutes."]}}